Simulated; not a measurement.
{"formula": "ZnV2Te2O10", "space_group": "P-1", "property": "refractive index and optical absorption", "method": {"name": "r²SCAN by independent particles, moved to HSE06's gap, without excitons, local fields, phonons or spin–orbit coupling", "program": "dft", "known_error": "In our tests on 54 crystals with direct gaps over 1.2 eV, it missed the refractive index measured below the gap by 3% on average, while Abbe numbers were about a quarter too high, and absorption near the edge was often only half the measured."}, "notes": ["If p, d or f levels of Te form a band edge, spin–orbit coupling mixes them, which can brighten a weak or forbidden transition, though not one that parity forbids, and can shrink the spread between polarisations.", "The onsets share the error of HSE06's gap. In our tests on 25 oxides of early transition metals to which it gave 2 to 4 eV, HSE06 missed the measured gap, mostly an edge of absorption, by 0.4 eV on average, and was usually too wide.", "Coordinates of k are in the reciprocal axes of the conventional cell.", "The remaining notes are on the crystal's structure and ground state.", "In our tests on thirteen oxides of pentavalent V, the gap in r²SCAN was from 13% narrower than the measured one to 30% wider, and more often wider."], "values": {"refractive_index_at_long_wavelengths": 2.36, "electronic_permittivity": 5.57, "refractive_index_at_589_nm": 2.5, "refractive_index_at_589_nm_by_polarisation": {"at 37° from a": 2.35, "at 54° from a": 2.47, "at 36° from b": 2.66}, "birefringence_at_long_wavelengths": 0.243, "birefringence_at_589_nm": 0.316, "abbe_number": 12, "onset_of_direct_absorption_at_1_per_μm_eV": 3.31, "onset_above_band_gap_eV": 0.22, "onset_of_direct_absorption_at_10_per_μm_eV": 3.47, "direct_absorption_at_589_nm_per_μm": 0, "efficiency_of_an_ideal_solar_cell_0.5_μm_thick_by_direct_absorption_percent": 2.0}, "structure": {"cell": {"a": 4.814, "b": 6.38, "c": 6.542, "alpha": 84.9, "beta": 70.12, "gamma": 72.94}, "sites": [["Zn", "1a", 0, 0, 0], ["V", "2i", 0.3583, 0.8874, 0.3679], ["Te", "2i", 0.2827, 0.4075, 0.2209], ["O", "2i", 0.0471, 0.0265, 0.2917], ["O", "2i", 0.2819, 0.6172, 0.4107], ["O", "2i", 0.2975, 0.6652, 0.9587], ["O", "2i", 0.3493, 0.157, 0.8604], ["O", "2i", 0.4065, 0.1749, 0.4238]], "relaxed_in": "r²SCAN", "starting_structure": "a calculated one from the Open Quantum Materials Database"}, "ground_state": {"method": "r²SCAN", "program": "dft", "energy_above_hull_meV_per_atom": 0, "magnetic_order": "none"}, "notes_on_the_results": {"notes": ["Every transition is moved up by 0.98 eV, which makes the least direct gap 3.29 eV, as in HSE06. The band gap in HSE06 is 3.09 eV, and without phonons nothing is absorbed between the two.", "The transition across r²SCAN's least direct gap, at a point near k = (0.26, 0.04, 0.04), is weak: its Kane energy 2|p|²/m is 0.02 eV, as a mean over polarisations. The first transition at that point whose mean Kane energy is 1 eV or more lies 2.76 eV higher.", "Some polarisation reaches 1 per μm at 3.29 eV, and at 3.48 eV all of them do, a spread of 0.19 eV. The first polarisation lies at 5° from b and the last at 45° from c, 84° apart.", "Up to 10 eV, the mean ε₂, smoothed by 0.1 eV, has peaks of 6.2 at 4.7 eV and 7.0 at 7.4 eV.", "Sunlight (AM1.5G) offers 1.4 mA/cm² above the band gap of 3.09 eV, of which a film 500 nm thick on a mirror, with no reflection at its front, absorbs 0.8 by direct transitions. With only the radiative loss of a perfect absorber with that gap, a film's efficiency would be 2.0%."]}, "run_times": {"this_property": ["HSE06 single point with band energies (15 atoms, 60 k-points, bands at 9 k-points): 31 s on 16 vCPUs (AMD EPYC).", "r²SCAN single point with independent-particle optics (15 atoms, 96 k-points, 24-point k-mesh for the optics, 117 bands, k·p interpolation between the k-points): 56 s on 4 vCPUs (AMD EPYC).", "r²SCAN single point with independent-particle optics (15 atoms, 96 k-points, 1 k-point for the optics, 31 empty bands): 27 s on 4 vCPUs (AMD EPYC).", "Together these used 14 vCPU-minutes."]}}